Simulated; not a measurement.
{"formula": "CuSn2SeS3", "space_group": "R-3m", "property": "Mössbauer parameters", "of": {"nucleus": "119Sn"}, "method": {"name": "r²SCAN", "program": "dft", "known_error": "In our tests its isomer shifts missed 27 measured ones by 0.12 mm/s on average, and its splittings were typically a quarter off, and too large for tin(II)."}, "notes": ["The parameters are for atoms at rest. Velocities are for the γ ray of 23.87 keV. The splitting has the sign of eQVzz, for the excited level's tabulated quadrupole moment Q of −132 mb (Stone, IAEA, INDC(NDS)-0833, 2021). A site's number counts its element's sites in the structure's order.", "The isomer shift is against CaSnO₃ or SnO₂, from the density at the nucleus by a straight line that is fitted to the measured shifts of 27 sites. How well it ranks similar crystals hasn't been tested.", "Spin–orbit coupling is left out, which can move the gradients at and beside Sn. In our tests it moved some heavy elements' by next to nothing, and Bi's in Bi₂Se₃ by over half."], "caution": "The crystal's structure or ground state is in some doubt; see the notes after the results.", "values": {"sites": {"Sn1": {"isomer_shift_mm_per_s": 2.61, "quadrupole_splitting_mm_per_s": 0.13, "Vzz_1e21_V_per_m2": -1.55, "asymmetry": 0, "Vzz_axis": "along c"}, "Sn2": {"isomer_shift_mm_per_s": 1.97, "quadrupole_splitting_mm_per_s": 0.16, "Vzz_1e21_V_per_m2": -1.84, "asymmetry": 0.36, "Vzz_axis": "towards a neighbouring Se"}}, "mean_isomer_shift_mm_per_s": 2.13}, "structure": {"cell": {"a": 7.579, "c": 18.628}, "sites": [["Cu", "6c", 0, 0, 0.3924], ["Sn", "3a", 0, 0, 0], ["Sn", "9d", 0.5, 0, 0.5], ["Se", "6c", 0, 0, 0.2554], ["S", "18h", 0.1649, 0.8351, 0.0863]], "relaxed_in": "r²SCAN", "starting_structure": "a calculated one from the Alexandria database"}, "ground_state": {"method": "r²SCAN", "program": "dft", "energy_above_hull_meV_per_atom": 50, "magnetic_order": "none"}, "notes_on_the_results": {"notes": ["By Löwdin's projections, Sn1's valence shell holds 1.54 s and 1.82 p electrons, of which the p orbital along the axis of Vzz holds 0.61 electrons, and the two across it 0.60 each on average; Sn2's valence shell holds 1.40 s and 1.94 p electrons, of which the p orbital along the axis of Vzz holds 0.67 electrons, and the two across it 0.63 each on average. These counts move charge from anions to cations, so they compare only between sites with like neighbours, and to about 0.03 electron. In our tests an imbalance of under 0.2 electron followed the gradient poorly. In a few test crystals an s electron was worth about +3.6 mm/s of shift, and a p electron −0.4.", "The remaining notes are on the crystal's structure and ground state.", "Started from a learned potential's guess instead, DFT relaxes the crystal into another form, with space group R-3m and 24.22 Å³ per atom, which is 25 meV per atom lower, and which the energy above the hull doesn't count."]}, "run_times": {"this_property": ["r²SCAN single point with electric field gradients, 2 runs (14 atoms): 9 s (9×9×9 k-mesh) and 10 s (7×7×7 k-mesh) on 16 vCPUs (AMD EPYC).", "r²SCAN single point (14 atoms, 7×7×7 k-mesh): 15 s on 16 vCPUs (AMD EPYC).", "Together these used 9.1 vCPU-minutes."]}}